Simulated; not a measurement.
{"step": "HCHO* → CH2* + O*", "face": "tetragonal MoSi₂(110)", "about": "Part of a network of reactions for the thermal atomic layer deposition of MoSi2 on itself. The slab was cut from the crystal at rev-vdW-DF2's lattice (a = 3.215, c = 7.867 Å), and is 6.8 Å thick, with its lowest 50% of atoms held and Mo and Si outermost. In rev-vdW-DF2 its surface energy is 8% above that of the lowest face that was tried, (112), at chemical potentials midway between those of the film's equilibria with its two neighbouring solids. In rev-vdW-DF2's tests of this slab with Cl, CO and an adatom, a finer k-mesh than the energies' moved an energy of adsorption by up to 0.005 eV (0.2%), a wider cell (where the site was the same) by 0.007 eV (0.3%), and more held layers by 0.04 eV (2.1%), where the percentages are of those energies' mean size. The film is taken to be this form of the crystal, though it may grow in another, or be amorphous.", "method": "Plane-wave PAW DFT in our DFT code. rev-vdW-DF2 made the structures and vibrations, from starts that learned potentials proposed, and r²SCAN+rVV10, optB88-vdW and RPBE are single points on those structures. optB88-vdW is close kin to rev-vdW-DF2, so their agreement shows little, and RPBE has no dispersion, so it binds large fragments too weakly. A star marks what is adsorbed. Each fragment is alone in its cell on a clean face, where a film that grows is crowded and rough. Energies are electronic, with no zero-point energy unless they say so. The slab is Mo28Si56, with its lowest 42 atoms held, in a cell of 1.25 nm² by 22.5 Å, with a dipole correction. Its k-mesh is 2×2 shifted for structures and 3×3 for energies, which are extrapolated from a Gaussian smearing of 0.2 eV. Each energy had a search for lower electronic states. rev-vdW-DF2's also tested for a magnet, and the other methods have spin only where it found one. Wavenumbers are with the slab held still, so by the reduced mass the stretch of a bond to one of its atoms is too low, by up to about half where that atom is much the lighter. Reactants and products are each at their lowest found, and apart, from runs that aren't among those timed here. Free molecules and solids were relaxed in rev-vdW-DF2 too, in cells and meshes of their own, and each method has one cutoff for them and the slab. Atoms count as bonded within 1.22 times the sum of their covalent radii plus 0.1 Å, and hollows of different stacking aren't told apart.", "search": "The learned potential PET-MAD began 18 scans and 40 guesses with the bonds half made, and refined the lowest, which it also tried at 24 other places. Another learned potential climbed from 32 copies of the lowest tops. DFT tried 2 of the lowest paths, and a lower one may exist. Moves between sites and conformers are taken to be faster than the step. One calculator jumped between all these structures, which is the likely cause of any warning on its trajectory's energy.", "known_errors": ["Against 15 barriers of small molecules on Ru, Rh, Ir and NiAl, derived from measurements (three are those of functionals that match molecular beams, one of them RPBE), the mean absolute error was 0.41 eV (46% of the mean size) in rev-vdW-DF2, 0.50 (55%) in r²SCAN+rVV10, 0.35 (39%) in optB88-vdW and 0.16 (18%) in RPBE. On average rev-vdW-DF2 put the 7 from the gas 0.56 eV (77%) too low, the 5 splittings on the surface 0.29 eV (31%) too low and the 3 recombinations 0.28 eV (22%) too high. In rev-vdW-DF2, 29 differences between them of over 0.2 eV (0.87 on average) were 58% off, and 86% had the right sign. So rev-vdW-DF2 missed our pass mark (0.2 eV and 25%, with differences under 50% off and 85% right in sign). RPBE met it. Trends between faces are barely tested. No measured case had a halogen, a precursor or a large ligand, or was on Mo or a silicide.", "A random 162 steps were searched again on PET-MAD alone, about three times as hard and from another seed. In rev-vdW-DF2 its top was over 0.1 eV lower (about 14% of a typical barrier) in 24, and that much higher in 11. Only 10 of the lower ones were converged saddles that lead to the products, and those were at most 0.5 eV lower.", "As a test of the program alone, VASP made r²SCAN+rVV10 single points on the same structures for 1099 steps of smaller fragments without spin. Its barriers differed from our DFT code's by a mean 0.004 eV (0.6% of their mean size), and by at most 0.03."], "outcome": "The top is a saddle that was converged on DFT's forces, with a negative curvature along its mode. DFT relaxations from its two sides gave the structures before and after it. Those could stop at 0.05 eV/Å, so either may be a shelf and no true minimum.", "top_above_the_reactants_eV": {"rev-vdW-DF2": 0.8, "r²SCAN+rVV10": 0.97, "optB88-vdW": 0.75, "RPBE": 0.76, "range": "0.22 eV, 27% of their mean size (0.22 eV without RPBE)"}, "top_above_the_free_molecule_eV": {"rev-vdW-DF2": -1.14, "r²SCAN+rVV10": -1.21, "optB88-vdW": -1.15, "RPBE": -0.32, "range": "0.89 eV, 93% of their mean size (0.07 eV without RPBE)", "signs": "agree"}, "reaction_energy_eV": {"rev-vdW-DF2": -0.84, "r²SCAN+rVV10": -0.86, "optB88-vdW": -0.85, "RPBE": -0.84, "range": "0.02 eV, 2% of their mean size (0.02 eV without RPBE)", "signs": "agree"}, "rates": {"about": "By transition-state theory, at kT/h over the highest in free energy of the top and the two sides, with no tunnelling, diffusion or count of equivalent paths. Where two fragments meet, a constant is per site, and is to be multiplied by both coverages. The adsorbate's atoms vibrate harmonically on a rigid slab, with imaginary modes and those under 50 cm⁻¹ raised to that, which understates the entropy of what is loosely bound.", "°C": [200, 300, 400], "forward": {"rev-vdW-DF2_zero_point_change_to_the_top_eV": -0.06, "rev-vdW-DF2_prefactor_over_the_top_at_300_°C_per_s": "1.9e+13", "log10_rate_constant_per_s": {"rev-vdW-DF2": [5.3, 6.8, 7.8], "r²SCAN+rVV10": [3.5, 5.3, 6.5], "optB88-vdW": [5.8, 7.2, 8.2], "RPBE": [5.7, 7.1, 8.1], "range": [2.3, 1.9, 1.7], "range_without_RPBE": [2.3, 1.9, 1.7]}}, "backward": {"rev-vdW-DF2_zero_point_change_to_the_top_eV": 0.03, "rev-vdW-DF2_prefactor_over_the_top_at_300_°C_per_s": "1.1e+13", "log10_rate_constant_per_s": {"rev-vdW-DF2": [-4.8, -1.6, 0.6], "r²SCAN+rVV10": [-6.8, -3.3, -0.9], "optB88-vdW": [-4.4, -1.3, 0.8], "RPBE": [-4.4, -1.3, 0.9], "range": [2.4, 2.0, 1.8], "range_without_RPBE": [2.4, 2.0, 1.7]}}, "from_the_gas": {"about": "Of an ideal gas that is trapped at every collision, and then either leaves or takes this step, on 15 sites a nm².", "collisions_per_site_and_s_at_10_Pa": [15000.0, 13000.0, 12000.0], "log10_chance_per_collision": {"rev-vdW-DF2": [0.0, 0.0, 0.0], "r²SCAN+rVV10": [0.0, 0.0, 0.0], "optB88-vdW": [0.0, 0.0, 0.0], "RPBE": [-1.2, -1.7, -1.9], "range": [1.2, 1.7, 1.9], "range_without_RPBE": [0.0, 0.0, 0.0]}}}, "in_rev-vdW-DF2": {"apart": {"HCHO*": "C to 1 Mo and 1 Si; H to 1 Mo; O to 1 Mo and 1 Si", "CH2*": "C to 1 Mo and 2 Si; H to 1 Mo", "O*": "O to 1 Mo and 2 Si"}, "along_the_path": {"before": {"eV_against_the_top_on_the_structures_mesh": -0.79, "parting_C1–O4_Å": 1.45, "bonded": "C to 1 Mo and 1 Si; H to 1 Mo; O to 1 Mo and 1 Si"}, "top": {"eV_against_the_top_on_the_structures_mesh": 0.0, "parting_C1–O4_Å": 1.95, "bonded": "C to 1 Mo; O to 1 Mo and 1 Si"}, "after": {"eV_against_the_top_on_the_structures_mesh": -1.18, "parting_C1–O4_Å": 2.76, "bonded": "C to 1 Mo and 1 Si; O to 1 Mo and 1 Si"}}, "at_the_top": {"bonds_to_the_slab_Å": {"C1–Mo(s)": [2.16], "O4–Si(s)": [1.7], "O4–Mo(s)": [2.21]}, "own_bonds_Å": {"C1–H2": 1.1, "C1–H3": 1.1}, "bader_charge_e": -1.48, "bader_charges_e": {"C1": -0.3, "H2": 0.04, "H3": 0.03, "O4": -1.26}, "work_function_eV": {"clean": 4.45, "with_it": 4.49}, "d_band_centre_of_the_bonded_atoms_when_clean_eV": -0.11, "largest_move_of_a_slab_atom_Å": 0.25, "wavenumbers_cm-1": "419i 154 235 296 464 594 648 775 978 1363 2931 3002", "structure_Å": "C1 0.00 0.00 1.79; H2 0.83 0.00 2.51; H3 -0.94 -0.18 2.33; O4 0.37 -1.87 1.39; Mo(s) 0.20 1.12 -0.04; Si(s) 1.24 -1.25 0.07; Mo(s) -0.61 -3.25 -0.04"}}, "notes": ["No barrier was sought between the gas and its adsorbed state."], "run_times": ["a search for a fragment's poses with the learned potential PET-MAD (88 atoms): 199 s on 16 vCPUs (AMD EPYC).", "a search for a step's saddles with the learned potential PET-MAD (88 atoms): 717 s on 16 vCPUs (AMD EPYC).", "rev-vdW-DF2 search for a saddle and its ends in our DFT code, with the learned potential PET-MAD choosing the steps (88 atoms): 458 s on 16 vCPUs (AMD EPYC).", "rev-vdW-DF2 relaxation of a slab in our DFT code (84 atoms): 23 s on 16 vCPUs (AMD EPYC).", "rev-vdW-DF2 single point on a slab in our DFT code, with a search for lower electronic states, 3 runs (84 to 88 atoms): 35 to 390 s each on 16 vCPUs (AMD EPYC, Intel Xeon).", "r²SCAN+rVV10 single point on a slab in our DFT code, with a search for lower electronic states, 2 runs (84 to 88 atoms): 204 to 251 s each on 16 vCPUs (Intel Xeon).", "optB88-vdW single point on a slab in our DFT code, with a search for lower electronic states, 2 runs (84 to 88 atoms): 63 to 77 s each on 16 vCPUs (AMD EPYC, Intel Xeon).", "RPBE single point on a slab in our DFT code, with a search for lower electronic states, 2 runs (84 to 88 atoms): 95 to 101 s each on 16 vCPUs (Intel Xeon).", "searches for saddles and their ends with a learned potential, and not DFT (88 atoms): 16 s on one shared H100.", "rev-vdW-DF2 force constants of an adsorbate by finite differences in our DFT code (88 atoms): 332 s on 16 vCPUs (AMD EPYC)."]}